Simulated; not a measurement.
{"material": "amorphous SiO₂/largely crystalline HfO₂ with an oxide layer of 50% Bi and 50% Zr", "family": "dipole layers between amorphous silica and largely crystalline hafnia", "design": {"dopant": "Bi", "codopant": "Zr", "share": 50}, "added_cations_1e14_per_cm2": {"Bi": 3.63, "Zr": 3.63}, "method": "Learned potentials made this structure. NEP89 quenched the two films, and PET-MAD relaxed them, and then, with every mass set to 25 u, melted the middle of the stack at 5000 K, held it at 3200 K for 4.5 ps, cooled it to 1400 K in 9 ps and then to 100 K, and relaxed it. r²SCAN at 500 eV (PAW, Γ point, dipole correction) then relaxed it for up to 12 steps, towards 0.12 eV/Å. Atoms tagged 0 stayed where the potentials put them, and those tagged 2 moved as one body. The undoped stacks' and crystalline oxides' values were calculated beforehand in the DFT code, with the same PAW files. A threshold shift is the vacuum step of a blank, which is the same stack with a layer of HfO₂, less this stack's.", "check_against_measurements": "This method missed its check: for six elements, differences between mean shifts were 0.32 V off, where 0.25 was allowed and predicting no change gives 0.44. That supports a large change's direction, and not its size. The other quantities are unchecked. No measured shift was compared for Bi. No measured shift was compared for Zr.", "limits": "There is no silicon channel, gate metal or fixed charge, and the layer was put at the interface by hand. The potentials have no explicit long-range electrostatics. PET-MAD's energies favour large dipoles more than r²SCAN's do, so it probably exaggerates differences between layers. The slab's free faces can set its gap. The melt's height is fixed by an assumed volume for each oxide, which the added thickness mostly repeats.", "note": "This is one small glass. Its step scatters from glass to glass by 0.6 to 1.2 V, depending on the layer, so only the mean of many is a prediction. A state's shares are as the DFT code divides it among the atoms, and another division would give other shares.", "zero_of_the_shifts": "The blank only adds HfO₂ to HfO₂, which should shift nothing, yet its vacuum step lies 0.26 ± 0.05 V from that of the stack with no layer, for an unknown cause. So the zero of these shifts is unsure by about that much, and those from the blank were mostly more negative than the measured ones.", "threshold_shift_of_all_cells_V": {"mean": -0.333, "standard_error": 0.068, "cells": 127, "mean_from_the_stack_with_no_layer": -0.069}, "r2SCAN": {"vacuum_step_hafnia_less_silica_eV": -1.971, "slab_gap_eV": 3.525, "highest_filled_state_shares": {"Si": 0.04, "O": 0.88, "Hf": 0.0, "Bi": 0.08, "Zr": 0.0}, "lowest_empty_state_shares": {"Si": 0.0, "O": 0.41, "Hf": 0.46, "Bi": 0.11, "Zr": 0.03}, "threshold_shift_V": 0.73, "largest_force_left_eV_per_angstrom": 0.101, "dopants": {"Bi": {"effective_coordination_number": 4.3, "oxygen_bond_angstrom": 2.23, "share_of_its_oxygens_on_Si": 0.39, "share_of_its_oxygens_on_Hf": 0.61}, "Zr": {"effective_coordination_number": 5.38, "oxygen_bond_angstrom": 2.076, "share_of_its_oxygens_on_Si": 0.26, "share_of_its_oxygens_on_Hf": 0.63}}, "Si_O_Si_bridges": 42, "oxygens_on_one_Si": 12, "O_O_bonds": 0}, "structure_from_the_learned_potentials": {"cell_angstrom": [10.5, 10.5, 30.0], "elements": "Si Si O O O O Si Si O Si Si Si O O Si O O O O O Si Si Si O Si Si O O Si Si O Si O O O O O Si Si O O O O O O O O O O O Si O Si O O O Si O O O Si O O O O O O O O Si Si O O O O O Hf Hf Hf O O O Hf O O O O O Hf O Hf O Hf O O O O Hf O O Hf O Hf Hf Hf O O Hf Hf O Hf O O O O O Hf O O O O O Hf Hf Hf O Hf O Hf O O O O O O Hf O O O O O Hf O Hf O O Bi Bi O O Zr O O Bi Zr O Zr O O O O O Bi Zr O O", "tags": "1110111010001000001010101001111100010000111001100100101001011110011001011121111112121222212121211222122211121122221211122121211222111122222211211111111111111111111111", "positions_angstrom": [[1.602, 0.196, 12.53], [8.187, 0.989, 9.507], [1.898, 5.682, 9.802], [2.651, 1.291, 7.492], [2.671, 10.037, 13.588], [8.091, 6.612, 12.756], [3.251, 9.761, 15.078], [8.625, 1.405, 6.383], [5.829, 7.583, 12.081], [2.862, 2.906, 7.423], [1.826, 6.92, 8.775], [10.411, 3.842, 6.333], [4.026, 8.255, 14.942], [6.499, 3.457, 7.656], [7.624, 4.631, 7.7], [4.256, 3.054, 6.501], [7.015, 5.874, 6.876], [8.949, 10.359, 5.96], [5.528, 2.981, 15.524], [7.37, 8.236, 5.834], [9.127, 10.444, 12.328], [3.783, 0.12, 7.53], [3.209, 4.735, 10.091], [3.461, 9.398, 6.498], [7.407, 7.832, 11.925], [7.291, 8.768, 9.041], [8.755, 1.414, 8.026], [6.02, 4.82, 13.378], [7.597, 5.069, 12.997], [7.258, 3.881, 10.399], [8.027, 9.198, 12.567], [3.385, 6.746, 14.4], [2.096, 7.242, 5.629], [6.136, 8.044, 8.15], [7.091, 1.838, 5.896], [6.645, 6.883, 15.476], [9.135, 4.276, 7.246], [0.604, 6.722, 6.117], [6.324, 7.329, 6.687], [3.176, 3.6, 8.881], [1.476, 1.783, 12.772], [0.152, 9.96, 12.649], [7.617, 2.344, 10.089], [7.843, 4.937, 9.264], [9.776, 2.42, 5.751], [7.686, 7.916, 10.345], [1.608, 8.374, 9.491], [1.421, 3.504, 6.916], [3.222, 7.095, 7.952], [8.11, 4.212, 11.761], [3.409, 7.758, 6.474], [8.639, 8.682, 8.081], [4.381, 7.077, 11.536], [4.869, 7.239, 5.965], [3.704, 8.45, 11.072], [10.0, 7.893, 5.852], [8.78, 8.806, 6.433], [2.148, 10.497, 11.02], [7.026, 10.352, 9.288], [5.704, 3.902, 10.711], [1.759, 2.659, 14.143], [3.59, 6.528, 12.837], [3.081, 3.907, 11.454], [5.224, 0.85, 7.305], [3.758, 9.966, 8.991], [8.205, 4.612, 14.446], [4.312, 5.977, 10.358], [0.204, 5.249, 5.496], [0.657, 6.54, 7.734], [2.782, 9.328, 10.109], [5.748, 2.313, 6.784], [9.107, 0.39, 10.744], [5.957, 3.223, 18.469], [7.15, 1.312, 16.614], [7.898, 2.456, 24.499], [10.094, 8.802, 16.136], [5.029, 3.925, 20.216], [2.266, 5.96, 19.093], [4.72, 8.052, 20.412], [0.974, 5.98, 20.846], [3.003, 6.97, 17.466], [2.648, 5.961, 24.492], [10.276, 7.783, 20.322], [10.339, 2.459, 24.441], [8.44, 3.907, 19.47], [7.9, 5.955, 24.494], [2.641, 9.46, 24.496], [10.293, 7.712, 22.485], [9.044, 7.708, 24.071], [8.038, 7.382, 17.986], [6.457, 9.456, 22.971], [0.563, 3.716, 14.455], [9.045, 0.705, 24.073], [10.103, 6.186, 16.225], [7.57, 4.203, 22.682], [7.447, 9.331, 15.911], [9.054, 9.305, 20.001], [3.791, 0.707, 24.072], [5.043, 0.706, 22.487], [7.572, 0.704, 22.685], [9.728, 4.302, 15.724], [5.044, 7.705, 22.484], [3.791, 7.709, 24.068], [3.794, 4.208, 24.073], [10.231, 0.528, 20.307], [6.106, 2.368, 20.921], [3.6, 9.597, 20.442], [1.208, 5.961, 22.965], [4.787, 0.693, 20.454], [6.186, 5.65, 20.469], [6.458, 5.955, 22.97], [7.571, 7.707, 22.683], [5.043, 4.206, 22.488], [10.295, 0.707, 22.486], [0.917, 0.913, 18.71], [10.34, 5.96, 24.438], [1.155, 7.619, 16.523], [0.6, 2.504, 20.766], [3.512, 2.257, 20.454], [2.321, 7.712, 22.677], [2.322, 0.71, 22.68], [6.271, 9.53, 20.784], [6.456, 2.453, 22.972], [7.922, 2.575, 17.976], [1.205, 9.461, 22.966], [9.702, 2.666, 16.878], [2.065, 2.65, 19.105], [10.335, 9.461, 24.441], [1.208, 2.46, 22.968], [2.646, 2.46, 24.497], [2.116, 9.472, 16.214], [8.598, 1.16, 19.214], [0.852, 4.336, 18.815], [3.398, 4.295, 19.038], [5.082, 9.456, 24.439], [9.044, 4.205, 24.069], [5.088, 2.456, 24.445], [5.09, 5.96, 24.444], [7.893, 9.456, 24.504], [2.322, 4.209, 22.682], [0.748, 7.404, 18.593], [10.102, 4.436, 20.412], [10.294, 4.206, 22.483], [7.432, 5.63, 18.837], [5.693, 5.687, 17.592], [4.283, 5.791, 15.352], [0.314, 0.604, 16.55], [6.906, 0.406, 14.68], [8.964, 6.204, 20.213], [5.449, 8.222, 18.538], [8.443, 7.597, 16.079], [3.052, 2.088, 17.526], [3.185, 3.361, 14.088], [7.291, 9.704, 18.667], [6.178, 4.813, 15.593], [0.901, 9.448, 20.886], [4.873, 1.775, 16.99], [8.676, 0.964, 13.505], [1.854, 6.839, 14.826], [7.884, 4.551, 16.982], [4.44, 0.213, 15.634], [1.693, 1.504, 15.302], [4.656, 3.112, 12.503], [4.968, 7.33, 16.806], [3.554, 6.495, 20.414], [5.444, 0.57, 18.578]]}, "structure_after_r2SCAN": {"cell_angstrom": [10.5, 10.5, 30.0], "elements": "Si Si O O O O Si Si O Si Si Si O O Si O O O O O Si Si Si O Si Si O O Si Si O Si O O O O O Si Si O O O O O O O O O O O Si O Si O O O Si O O O Si O O O O O O O O Si Si O O O O O Hf Hf Hf O O O Hf O O O O O Hf O Hf O Hf O O O O Hf O O Hf O Hf Hf Hf O O Hf Hf O Hf O O O O O Hf O O O O O Hf Hf Hf O Hf O Hf O O O O O O Hf O O O O O Hf O Hf O O Bi Bi O O Zr O O Bi Zr O Zr O O O O O Bi Zr O O", "tags": "1110111010001000001010101001111100010000111001100100101001011110011001011121111112121222212121211222122211121122221211122121211222111122222211211111111111111111111111", "positions_angstrom": [[1.532, 0.208, 12.476], [8.177, 1.0, 9.503], [1.902, 5.694, 9.806], [2.651, 1.291, 7.492], [2.616, 10.064, 13.526], [8.011, 6.636, 12.768], [3.154, 9.757, 15.02], [8.625, 1.405, 6.383], [5.774, 7.632, 12.064], [2.862, 2.906, 7.423], [1.826, 6.92, 8.775], [10.411, 3.842, 6.333], [3.92, 8.247, 14.89], [6.499, 3.457, 7.656], [7.624, 4.631, 7.7], [4.256, 3.054, 6.501], [7.015, 5.874, 6.876], [8.949, 10.359, 5.96], [5.425, 2.977, 15.44], [7.37, 8.236, 5.834], [9.084, 10.459, 12.326], [3.783, 0.12, 7.53], [3.212, 4.744, 10.077], [3.461, 9.398, 6.498], [7.355, 7.858, 11.919], [7.291, 8.768, 9.041], [8.755, 1.414, 8.026], [5.918, 4.862, 13.338], [7.501, 5.093, 12.973], [7.219, 3.882, 10.378], [7.969, 9.228, 12.556], [3.281, 6.736, 14.347], [2.096, 7.242, 5.629], [6.136, 8.044, 8.15], [7.091, 1.838, 5.896], [6.52, 6.883, 15.432], [9.135, 4.276, 7.246], [0.604, 6.722, 6.117], [6.324, 7.329, 6.687], [3.176, 3.6, 8.881], [1.371, 1.795, 12.705], [0.1, 9.945, 12.641], [7.603, 2.352, 10.078], [7.843, 4.937, 9.264], [9.776, 2.42, 5.751], [7.667, 7.916, 10.348], [1.581, 8.384, 9.456], [1.421, 3.504, 6.916], [3.222, 7.095, 7.952], [8.035, 4.229, 11.758], [3.409, 7.758, 6.474], [8.639, 8.682, 8.081], [4.339, 7.095, 11.513], [4.869, 7.239, 5.965], [3.641, 8.46, 11.066], [10.0, 7.893, 5.852], [8.78, 8.806, 6.433], [2.08, 10.512, 10.969], [7.026, 10.352, 9.288], [5.66, 3.874, 10.674], [1.647, 2.667, 14.078], [3.528, 6.525, 12.792], [3.038, 3.93, 11.441], [5.224, 0.85, 7.305], [3.758, 9.966, 8.991], [8.085, 4.615, 14.423], [4.319, 5.985, 10.342], [0.204, 5.249, 5.496], [0.657, 6.54, 7.734], [2.743, 9.34, 10.082], [5.748, 2.313, 6.784], [9.091, 0.416, 10.75], [5.844, 3.234, 18.395], [7.03, 1.32, 16.548], [7.775, 2.439, 24.429], [9.976, 8.804, 16.122], [4.928, 3.902, 20.132], [2.15, 5.949, 19.018], [4.605, 8.037, 20.346], [0.857, 5.96, 20.777], [2.881, 6.953, 17.395], [2.525, 5.943, 24.423], [10.167, 7.767, 20.248], [10.217, 2.442, 24.372], [8.322, 3.891, 19.42], [7.777, 5.937, 24.424], [2.519, 9.442, 24.426], [10.171, 7.694, 22.415], [8.922, 7.691, 24.002], [7.914, 7.373, 17.896], [6.335, 9.438, 22.902], [0.44, 3.715, 14.395], [8.923, 0.688, 24.004], [9.999, 6.195, 16.135], [7.448, 4.185, 22.612], [7.351, 9.336, 15.779], [8.947, 9.287, 19.933], [3.669, 0.69, 24.002], [4.921, 0.689, 22.417], [7.45, 0.686, 22.616], [9.62, 4.307, 15.665], [4.922, 7.688, 22.415], [3.669, 7.692, 23.999], [3.671, 4.191, 24.004], [10.13, 0.513, 20.231], [5.996, 2.345, 20.849], [3.494, 9.581, 20.386], [1.086, 5.944, 22.896], [4.671, 0.682, 20.385], [6.064, 5.652, 20.393], [6.335, 5.938, 22.901], [7.449, 7.69, 22.614], [4.921, 4.189, 22.419], [10.172, 0.69, 22.416], [0.803, 0.902, 18.629], [10.218, 5.943, 24.369], [1.042, 7.615, 16.453], [0.5, 2.487, 20.697], [3.395, 2.24, 20.389], [2.199, 7.694, 22.608], [2.2, 0.693, 22.61], [6.154, 9.521, 20.723], [6.334, 2.436, 22.902], [7.831, 2.573, 17.907], [1.083, 9.443, 22.897], [9.59, 2.662, 16.813], [1.962, 2.642, 19.034], [10.213, 9.443, 24.371], [1.086, 2.442, 22.899], [2.524, 2.442, 24.428], [1.994, 9.473, 16.131], [8.495, 1.148, 19.141], [0.73, 4.32, 18.738], [3.283, 4.285, 18.984], [4.96, 9.438, 24.369], [8.922, 4.187, 23.999], [4.966, 2.438, 24.376], [4.968, 5.942, 24.375], [7.77, 9.439, 24.434], [2.2, 4.192, 22.612], [0.631, 7.383, 18.522], [9.989, 4.419, 20.34], [10.172, 4.188, 22.414], [7.326, 5.626, 18.766], [5.577, 5.681, 17.524], [4.165, 5.78, 15.309], [0.2, 0.598, 16.462], [6.818, 0.431, 14.598], [8.858, 6.189, 20.132], [5.327, 8.225, 18.471], [8.332, 7.604, 15.989], [2.944, 2.075, 17.46], [3.074, 3.368, 14.054], [7.185, 9.702, 18.608], [6.061, 4.818, 15.554], [0.787, 9.434, 20.809], [4.765, 1.775, 16.914], [8.648, 0.97, 13.52], [1.746, 6.838, 14.756], [7.782, 4.545, 16.942], [4.338, 0.2, 15.593], [1.576, 1.512, 15.234], [4.589, 3.138, 12.505], [4.85, 7.327, 16.749], [3.41, 6.511, 20.343], [5.34, 0.579, 18.515]]}, "run_times": ["melt and quench of 2 cells with the learned potential PET-MAD, 64 runs (166 atoms): 2,964 to 5,564 s each on 4 vCPUs (AMD EPYC).", "r²SCAN relaxation, 128 runs (166 atoms): 110 to 725 s each on 16 vCPUs (AMD EPYC, Intel Xeon).", "HSE06 single point, 4 runs (166 atoms): 494 to 808 s each on 16 vCPUs (AMD EPYC, Intel Xeon)."]}